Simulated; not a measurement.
{"material": "amorphous B₀.₈Sn₀.₂O₁.₆ on 4H-SiC", "family": "amorphous insulators on GaN and silicon carbide", "design": {"channel": "4H-SiC", "host": "B", "guest": "Sn", "share": 0.2, "nitrogen": 0}, "what": "band alignment of amorphous B₀.₈Sn₀.₂O₁.₆ on 4H-SiC(0001)", "method": "The line-up is the mean of 10 stacks in r²SCAN, and the insulator's edges are the median of 6 vibrating cells in dielectric-dependent PBE0. All were quenched with the learned potential PET-MAD. The channel's edges are HSE06's, with spin–orbit coupling. The code is our DFT code, but for the channel's lattice and spin–orbit shift and the permittivity, which are VASP's. The interfaces are abrupt, with no interlayer. A stack has a gap if r²SCAN gives it over 0.3 eV at its one k-point. The others are averaged in, and the barriers are unsound if they are the majority. The optical permittivity is from r²SCAN in VASP.", "check_against_measurements": {"summary": "Barriers for holes were compared with 18 photoemission values from three groups, mostly of simple oxides on GaN. A change of insulator within one group's values was 0.63 eV off, against 1.03 eV for predicting no change, but among the metal oxides alone it was hardly better than predicting no change. Barriers for electrons failed the same check (1.6 eV off, no better than no change), and oxynitrides, the interface's own dipole and the other properties are unchecked.", "properties": {"barrier for holes": {"bar": "missed, with an error in a change of 0.63 eV, where 0.5 was allowed and predicting no change gives 1.03", "least_change_taken_as_resolved": "0.65 eV"}}, "failed": {"barrier for electrons": "an error in a change of 1.63 eV, against a bar of 0.50 and 1.60 for predicting no change"}}, "known_limit": "Against 12 measured cases on GaN and SiC, ten of this method's conduction edges were within about 0.8 eV, as often high as low. MgO's was about 3 eV too low, and that of an oxide of Al and Ti 1.5 eV too high. So a change in the barrier for electrons between insulators was no better than predicting none.", "caveats": ["By our own rule, a cell is partly crystallised if its cations' strongest Bragg peak is over half a perfect crystal's. Glassy ones have 0.15 to 0.4 of it, and some lie between.", "The hybrid's gaps of these glasses can miss those of real films by about 2 eV either way. Silica's is 9.9 eV against a measured 8.9 (Afanas'ev and Stesmans, 2000), and MgO's barriers on GaN are 2.3 eV for holes and 0.1 for electrons, against a measured 1.2 and 2.8 (Supardan and colleagues, 2019)."], "percent_of_stacks_with_a_gap": 20.0, "channel_gap_ev": 3.137, "values": {"electron_barrier_ev": null, "hole_barrier_ev": null, "insulator_gap_ev": 6.974, "density_g_cm3": 2.708, "optical_permittivity": 2.377}, "standard_errors_of_sampling": {"electron_barrier_ev": 0.235, "hole_barrier_ev": 0.188, "insulator_gap_ev": 0.133, "density_g_cm3": 0.062, "optical_permittivity": 0.034}, "partly_crystallised_but_counted_with_the_rest": {"stacks": "0 of 10", "cells_of_the_glass": "0 of 6"}, "definitions": "The barrier for holes is the channel's valence edge less the insulator's, and that for electrons is the insulator's conduction edge less the channel's. By our own rule, the glass's valence edge passes over one filled level for every 20 anions, which in oxides usually puts it 0.2 to 0.7 eV under the highest, and with nitrogen can put it further. Its conduction edge passes over up to as many empty levels that are spread over fewer than ten atoms.", "notes_on_the_results": {"why_null": "Most of this design's stacks have no gap, so charge can cross their interfaces and pin the line-up. The mean barriers are left null, as are those of each stack with no gap."}, "run_times": ["r²SCAN and HSE06 on the channel's crystal in our DFT code (8 atoms): 8 s on 16 vCPUs (Intel Xeon).", "melt, quench and vibrations of the glass with PET-MAD, 6 runs (130 atoms): 2,606 to 3,241 s each on 4 vCPUs (AMD EPYC).", "r²SCAN relaxation of the glass in our DFT code, 6 runs (130 atoms): 393 to 1,575 s each on 16 vCPUs (Intel Xeon).", "levels of the glass in our DFT code, once with HSE06 and twice with dielectric-dependent PBE0, 6 runs (130 atoms): 357 to 1,425 s each on 16 vCPUs (Intel Xeon).", "melt and quench of the insulator on the channel with PET-MAD, 10 runs (297 atoms): 639 to 1,884 s each on 16 vCPUs (AMD EPYC, Intel Xeon).", "r²SCAN relaxation of the stack in our DFT code, 10 runs (393 atoms): 293 to 904 s each on 16 vCPUs (Intel Xeon)."]}